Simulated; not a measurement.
{"material": "amorphous SiO₂/largely crystalline HfO₂ with an oxide layer of 50% La and 50% Pr", "family": "dipole layers between amorphous silica and largely crystalline hafnia", "design": {"dopant": "Pr", "codopant": "La", "share": 50}, "added_cations_1e14_per_cm2": {"La": 3.63, "Pr": 3.63}, "method": "Learned potentials made this structure. NEP89 quenched the two films, and PET-MAD relaxed them, and then, with every mass set to 25 u, melted the middle of the stack at 5000 K, held it at 3200 K for 4.5 ps, cooled it to 1400 K in 9 ps and then to 100 K, and relaxed it. r²SCAN in our DFT code at 500 eV (PAW, Γ point, dipole correction) then relaxed it for up to 12 steps, towards 0.12 eV/Å. Atoms tagged 0 stayed where the potentials put them, and those tagged 2 moved as one body. The undoped stacks' and crystalline oxides' values were calculated beforehand in our DFT code, with the same PAW files. A threshold shift is the vacuum step of a blank, which is the same stack with a layer of HfO₂, less this stack's. The learned potential is poor for open 4f shells, so it melted La in place of Pr, and only the DFT relaxation tells the two apart. There Pr is trivalent, with its 4f electrons held in the core, so their levels are left out of the gap.", "check_against_measurements": "This method missed its check: for six elements, differences between mean shifts were 0.32 V off, where 0.25 was allowed and predicting no change gives 0.44. That supports a large change's direction, and not its size. The other quantities are unchecked. No measured shift was compared for Pr.", "limits": "There is no silicon channel, gate metal or fixed charge, and the layer was put at the interface by hand. The potentials have no explicit long-range electrostatics. PET-MAD's energies favour large dipoles more than r²SCAN's do, so it probably exaggerates differences between layers. The slab's free faces can set its gap. The melt's height is fixed by an assumed volume for each oxide, which the added thickness mostly repeats.", "note": "This is one small glass. Its step scatters from glass to glass by 0.6 to 1.2 V, depending on the layer, so only the mean of many is a prediction. A state's shares are as our DFT code divides it among the atoms, and another division would give other shares.", "caution": "Some of these results are doubtful; see the notes after them.", "zero_of_the_shifts": "The blank only adds HfO₂ to HfO₂, which should shift nothing, yet its vacuum step lies 0.26 ± 0.05 V from that of the stack with no layer, for an unknown cause. So the zero of these shifts is unsure by about that much, and those from the blank were mostly more negative than the measured ones.", "threshold_shift_of_all_cells_V": {"mean": -0.665, "standard_error": 0.074, "cells": 126, "mean_from_the_stack_with_no_layer": -0.4}, "r2SCAN": {"vacuum_step_hafnia_less_silica_eV": -1.161, "slab_gap_eV": 4.148, "highest_filled_state_shares": {"O": 0.95, "Si": 0.01, "Hf": 0.01, "La": 0.01, "Pr": 0.01}, "lowest_empty_state_shares": {"O": 0.39, "Si": 0.0, "Hf": 0.61, "La": 0.0, "Pr": 0.0}, "threshold_shift_V": -0.838, "largest_force_left_eV_per_angstrom": 0.098, "dopants": {"La": {"effective_coordination_number": 4.93, "oxygen_bond_angstrom": 2.385, "share_of_its_oxygens_on_Si": 0.42, "share_of_its_oxygens_on_Hf": 0.53}, "Pr": {"effective_coordination_number": 5.26, "oxygen_bond_angstrom": 2.393, "share_of_its_oxygens_on_Si": 0.44, "share_of_its_oxygens_on_Hf": 0.5}}, "Si_O_Si_bridges": 43, "oxygens_on_one_Si": 10, "O_O_bonds": 0}, "HSE06_on_that_structure": {"vacuum_step_hafnia_less_silica_eV": -1.288, "slab_gap_eV": 5.187}, "structure_from_the_learned_potentials": {"cell_angstrom": [10.5, 10.5, 29.0], "elements": "O O O O Si O O Si O O O Si O O Si O O Si O O O O O O O O O O Si O Si O Si O O Si O Si O O O O Si O Si O O Si O O Si Si Si O O Si O O O O O Si Si O Si Si O Si Si Si O O O O O O O O O O O Hf Hf O Hf Hf O O O O O O O O O O O O O Hf O Hf O Hf O O O Hf O O O O Hf O O O O O Hf O Hf O Hf Hf Hf Hf Hf Hf Hf Hf O O O Hf Hf O O Hf O O O Hf O Hf La Pr O La O O O O Pr Pr O O O La La O O Pr O O", "tags": "10111101010011110011001101001001100010001001010101010111000000010100100111211111222121211122212122222212121112221111221211211111212212222222111211111111111111111111", "positions_angstrom": [[1.042, 1.875, 9.759], [8.316, 8.392, 5.316], [4.087, 4.933, 9.426], [2.496, 8.539, 11.305], [1.551, 2.115, 11.253], [9.122, 4.514, 12.655], [6.318, 6.711, 5.138], [4.172, 3.627, 10.425], [1.421, 1.264, 5.392], [6.363, 0.614, 10.379], [6.534, 1.057, 5.816], [5.37, 5.598, 5.829], [4.076, 9.962, 10.02], [6.262, 4.757, 14.16], [10.495, 7.618, 13.13], [0.279, 2.734, 12.026], [9.181, 1.003, 5.458], [1.27, 0.757, 8.688], [5.181, 4.097, 11.597], [8.091, 2.167, 11.745], [0.269, 9.429, 5.592], [5.67, 9.144, 5.624], [9.812, 7.685, 11.687], [3.319, 7.536, 8.961], [2.613, 5.385, 7.432], [7.179, 7.18, 11.536], [7.86, 4.992, 7.994], [8.038, 2.604, 7.174], [4.995, 4.743, 13.131], [3.978, 0.631, 5.592], [2.709, 4.539, 6.048], [9.1, 6.313, 9.728], [2.842, 8.901, 9.754], [3.137, 3.019, 6.345], [5.168, 0.045, 7.89], [8.206, 8.943, 8.216], [1.525, 9.734, 9.268], [0.126, 0.5, 5.975], [1.202, 4.577, 5.456], [2.591, 0.856, 7.762], [2.719, 3.256, 11.19], [9.595, 8.329, 7.638], [6.825, 8.054, 5.899], [2.068, 8.884, 18.041], [2.78, 1.459, 6.261], [4.507, 2.222, 9.599], [8.992, 4.563, 5.654], [8.526, 7.444, 10.727], [10.44, 6.802, 5.664], [3.806, 3.836, 13.798], [10.389, 5.257, 6.137], [2.131, 9.649, 12.469], [3.793, 6.082, 8.273], [0.777, 9.108, 13.192], [9.357, 3.767, 9.981], [6.908, 1.011, 11.933], [3.939, 5.173, 5.16], [8.042, 10.459, 7.651], [7.034, 8.044, 7.528], [0.086, 0.824, 7.587], [4.993, 6.322, 7.23], [9.786, 8.22, 6.022], [7.77, 4.099, 6.644], [8.252, 8.801, 9.806], [9.235, 4.966, 8.863], [5.054, 0.657, 9.426], [6.305, 4.276, 5.986], [5.329, 0.082, 6.267], [9.218, 3.344, 11.586], [7.97, 1.132, 6.539], [10.423, 5.112, 7.771], [1.091, 6.524, 13.542], [4.519, 7.102, 20.213], [1.776, 3.593, 19.698], [5.702, 7.118, 23.808], [2.005, 0.097, 19.964], [1.838, 7.14, 19.969], [9.326, 0.356, 16.277], [6.085, 8.497, 14.499], [4.615, 1.788, 18.156], [8.464, 1.867, 22.046], [1.744, 8.864, 23.435], [4.331, 0.115, 22.335], [4.698, 5.606, 18.021], [9.578, 3.617, 22.335], [5.676, 5.363, 19.764], [5.743, 5.361, 21.852], [9.96, 8.777, 18.095], [4.615, 8.75, 18.245], [6.978, 3.853, 19.608], [8.144, 7.113, 23.861], [2.892, 0.114, 23.859], [3.216, 5.365, 22.047], [10.271, 3.411, 15.18], [0.451, 7.116, 23.807], [4.542, 3.638, 20.201], [5.702, 3.614, 23.81], [0.494, 8.863, 21.85], [2.892, 3.614, 23.862], [1.744, 5.364, 23.434], [8.143, 0.114, 23.859], [6.996, 8.863, 23.436], [7.774, 3.851, 16.702], [1.745, 1.862, 23.435], [1.829, 5.59, 18.027], [0.493, 5.365, 21.848], [3.295, 7.184, 16.274], [0.778, 8.858, 19.727], [4.926, 0.096, 20.109], [3.215, 1.866, 22.046], [8.466, 8.864, 22.046], [8.464, 5.366, 22.045], [8.584, 7.263, 18.33], [5.634, 1.338, 12.881], [7.015, 6.896, 19.567], [3.61, 10.436, 16.303], [8.143, 3.616, 23.862], [5.742, 1.856, 21.853], [3.174, 7.113, 18.359], [0.492, 1.856, 21.85], [5.802, 2.023, 19.716], [7.451, 9.227, 18.579], [6.995, 1.863, 23.437], [5.878, 8.704, 19.729], [3.429, 0.065, 18.312], [0.608, 5.377, 19.681], [0.822, 1.847, 19.727], [8.55, 3.512, 18.417], [4.33, 3.616, 22.339], [8.877, 0.132, 18.227], [2.892, 7.114, 23.86], [5.743, 8.862, 21.852], [9.875, 0.124, 20.064], [9.581, 0.115, 22.333], [6.995, 5.364, 23.437], [3.215, 8.864, 22.045], [0.452, 3.616, 23.804], [4.33, 7.116, 22.336], [5.702, 0.116, 23.808], [0.451, 0.115, 23.807], [1.862, 1.472, 17.869], [0.561, 1.85, 16.138], [9.517, 5.389, 18.304], [9.581, 7.115, 22.333], [5.45, 8.376, 12.325], [8.475, 5.0, 14.904], [7.556, 10.154, 12.569], [1.484, 4.322, 13.85], [7.714, 6.987, 16.568], [3.343, 9.59, 13.518], [9.814, 3.588, 20.224], [9.401, 7.625, 14.322], [3.821, 1.365, 14.49], [8.115, 9.459, 14.686], [9.811, 7.178, 20.183], [7.513, 1.526, 18.789], [9.993, 2.054, 18.1], [5.445, 6.677, 15.677], [3.144, 3.659, 17.782], [2.046, 0.722, 11.94], [2.276, 3.02, 15.743], [1.967, 8.92, 15.591], [4.574, 6.328, 13.123], [1.399, 0.644, 14.876]]}, "structure_after_r2SCAN": {"cell_angstrom": [10.5, 10.5, 29.0], "elements": "O O O O Si O O Si O O O Si O O Si O O Si O O O O O O O O O O Si O Si O Si O O Si O Si O O O O Si O Si O O Si O O Si Si Si O O Si O O O O O Si Si O Si Si O Si Si Si O O O O O O O O O O O Hf Hf O Hf Hf O O O O O O O O O O O O O Hf O Hf O Hf O O O Hf O O O O Hf O O O O O Hf O Hf O Hf Hf Hf Hf Hf Hf Hf Hf O O O Hf Hf O O Hf O O O Hf O Hf La Pr O La O O O O Pr Pr O O O La La O O Pr O O", "tags": "10111101010011110011001101001001100010001001010101010111000000010100100111211111222121211122212122222212121112221111221211211111212212222222111211111111111111111111", "positions_angstrom": [[1.099, 1.952, 9.687], [8.316, 8.392, 5.316], [4.104, 4.945, 9.406], [2.543, 8.583, 11.293], [1.601, 2.182, 11.181], [9.212, 4.637, 12.486], [6.318, 6.711, 5.138], [4.249, 3.646, 10.392], [1.421, 1.264, 5.392], [6.408, 0.612, 10.349], [6.534, 1.057, 5.816], [5.37, 5.598, 5.829], [4.097, 9.982, 10.003], [6.438, 4.972, 13.96], [10.651, 7.75, 12.979], [0.335, 2.782, 11.967], [9.181, 1.003, 5.458], [1.27, 0.757, 8.688], [5.316, 4.139, 11.493], [8.155, 2.222, 11.692], [0.269, 9.429, 5.592], [5.67, 9.144, 5.624], [10.009, 7.822, 11.517], [3.323, 7.547, 8.944], [2.613, 5.385, 7.432], [7.368, 7.217, 11.666], [7.86, 4.992, 7.994], [8.038, 2.604, 7.174], [5.152, 4.898, 12.977], [3.978, 0.631, 5.592], [2.709, 4.539, 6.048], [9.105, 6.305, 9.735], [2.863, 8.916, 9.737], [3.137, 3.019, 6.345], [5.168, 0.045, 7.89], [8.206, 8.943, 8.216], [1.529, 9.744, 9.272], [0.126, 0.5, 5.975], [1.202, 4.577, 5.456], [2.591, 0.856, 7.762], [2.79, 3.31, 11.178], [9.595, 8.329, 7.638], [6.825, 8.054, 5.899], [2.175, 9.208, 17.853], [2.78, 1.459, 6.261], [4.546, 2.236, 9.572], [8.992, 4.563, 5.654], [8.624, 7.477, 10.734], [10.44, 6.802, 5.664], [3.991, 4.008, 13.712], [10.389, 5.257, 6.137], [2.227, 9.757, 12.398], [3.793, 6.082, 8.273], [0.867, 9.258, 13.153], [9.4, 3.737, 9.912], [6.987, 1.064, 11.889], [3.939, 5.173, 5.16], [8.042, 10.459, 7.651], [7.034, 8.044, 7.528], [0.086, 0.824, 7.587], [4.993, 6.322, 7.23], [9.786, 8.22, 6.022], [7.77, 4.099, 6.644], [8.231, 8.796, 9.799], [9.235, 4.966, 8.863], [5.086, 0.671, 9.417], [6.305, 4.276, 5.986], [5.329, 0.082, 6.267], [9.282, 3.387, 11.523], [7.97, 1.132, 6.539], [10.423, 5.112, 7.771], [1.273, 6.678, 13.341], [4.618, 7.423, 19.988], [1.852, 3.919, 19.473], [5.794, 7.464, 23.574], [2.088, 0.435, 19.768], [1.924, 7.476, 19.761], [9.378, 0.61, 16.042], [6.112, 8.645, 14.385], [4.701, 2.119, 17.942], [8.556, 2.213, 21.811], [1.836, 9.21, 23.2], [4.422, 0.461, 22.1], [4.786, 5.9, 17.815], [9.67, 3.963, 22.1], [5.79, 5.683, 19.544], [5.834, 5.708, 21.618], [10.071, 9.121, 17.856], [4.716, 9.08, 18.039], [7.089, 4.174, 19.441], [8.236, 7.459, 23.626], [2.984, 0.461, 23.624], [3.307, 5.711, 21.812], [10.359, 3.724, 15.011], [0.543, 7.463, 23.572], [4.631, 3.974, 19.961], [5.794, 3.96, 23.575], [0.586, 9.209, 21.615], [2.984, 3.96, 23.628], [1.836, 5.71, 23.2], [8.235, 0.46, 23.624], [7.088, 9.21, 23.201], [7.703, 4.387, 16.58], [1.836, 2.208, 23.2], [1.921, 5.924, 17.817], [0.584, 5.711, 21.614], [3.43, 7.473, 16.091], [0.868, 9.195, 19.505], [5.019, 0.434, 19.885], [3.307, 2.212, 21.811], [8.558, 9.21, 21.811], [8.556, 5.712, 21.81], [8.697, 7.611, 18.102], [5.696, 1.431, 12.779], [7.098, 7.219, 19.281], [3.715, 10.732, 16.14], [8.235, 3.962, 23.627], [5.834, 2.203, 21.618], [3.28, 7.432, 18.16], [0.584, 2.202, 21.616], [5.898, 2.363, 19.488], [7.562, 9.574, 18.398], [7.087, 2.209, 23.202], [5.977, 9.031, 19.503], [3.532, 0.392, 18.132], [0.696, 5.71, 19.446], [0.885, 2.18, 19.491], [8.61, 3.865, 18.177], [4.421, 3.962, 22.104], [8.952, 0.482, 17.996], [2.984, 7.46, 23.625], [5.835, 9.208, 21.617], [9.951, 0.478, 19.833], [9.672, 0.462, 22.099], [7.087, 5.71, 23.202], [3.307, 9.211, 21.81], [0.544, 3.963, 23.57], [4.422, 7.463, 22.101], [5.794, 0.462, 23.573], [0.543, 0.461, 23.572], [1.927, 1.772, 17.661], [0.649, 2.138, 15.923], [9.619, 5.743, 18.073], [9.672, 7.461, 22.098], [5.586, 8.532, 12.218], [8.629, 5.296, 14.668], [7.641, 10.222, 12.525], [1.653, 4.503, 13.62], [7.872, 7.448, 16.298], [3.445, 9.755, 13.434], [9.892, 3.93, 19.983], [9.535, 7.666, 14.141], [3.875, 1.585, 14.299], [8.213, 9.468, 14.666], [9.892, 7.535, 19.955], [7.578, 1.886, 18.498], [10.053, 2.394, 17.836], [5.548, 6.798, 15.527], [3.231, 3.969, 17.583], [2.133, 0.792, 11.811], [2.358, 3.286, 15.546], [2.08, 9.218, 15.467], [4.667, 6.453, 12.9], [1.496, 0.938, 14.652]]}, "notes_on_the_results": {"known_limit": "Where our DFT code holds a lanthanide's 4f shell in the core, it uses pslibrary's PAW files with an added f projector. That projector was set by agreement with VASP, so a repeat in VASP isn't wholly independent. "}, "run_times": ["melt and quench of 2 cells with the learned potential PET-MAD, 64 runs (164 atoms): 2,612 to 6,873 s each on 4 vCPUs (AMD EPYC, Intel Xeon).", "r²SCAN relaxation in our DFT code, 126 runs (164 atoms): 172 to 1,145 s each on 16 vCPUs (AMD EPYC, Intel Xeon).", "HSE06 single point in our DFT code, 4 runs (164 atoms): 485 to 807 s each on 16 vCPUs (AMD EPYC, Intel Xeon)."]}